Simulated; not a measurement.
{"material": "amorphous Ge₄₈Si₁₂Se₄₀", "family": "infrared chalcogenide glasses", "design": {"base": "Ge", "second": "Se", "second_percent": 40, "third": "Si", "third_percent": 12, "fourth": null, "fourth_percent": 0}, "nominal_atomic_percent": {"Ge": 48.0, "Se": 40.0, "Si": 12.0}, "method": "One cell of this glass, which learned potentials quenched from the melt and DFT then relaxed. One cell's values scatter about the glass's. The melts were cooled under a load, which was chosen to bring six trial glasses near their measured densities. So fast a quench leaves more disorder than a real glass has, and the composition may really crystallise or unmix. VASP then calculated the cells in r²SCAN+rVV10 at one k-point, without spin. A learned potential proposes how the ions follow a strain or a field, and directions in which it slides are pinned. That can leave one cell's modulus a fifth too high. The moduli are Voigt's averages, an upper bound. Neighbours are counted within 0.4 Å of the sum of their covalent radii but not across four-membered rings, and their means are over the atoms. The mean bond length averages each kind of bond's median. The formation energy is from the elements' crystals and molecules, with no correction. The electrons' responses are plain r²SCAN's. The spectrum is of independent electrons on a finer mesh, with the empty bands raised by HSE06's shift. Tauc's line is fitted where α is 100,000 to 400,000 per cm. The index is at 1550 nm, from that spectrum alone. The index leaves out the defects' absorption, below the Tauc gap or under 0.25 eV in r²SCAN. A nearly gapless cell's index can be a fifth from the others'.", "check_against_measurements": {"summary": "Against measurements on chalcogenide films and glasses, this method's mean error, and its root-mean-square error in a change, were: density 3% low and 4% (32 cases, and 1 with no value); Young's modulus 14% low and 20% (32 cases); index 7% high and 11% (18 cases); dielectric constant κ 4% high and 24% (8 cases, and 2 with no value); Tauc gap 22% low and 29% (27 cases). Over amorphous materials of all sorts, they were 1% high and 2% for 50 bond lengths, and 1% high and 13% for 53 coordination numbers. Between like materials the Tauc gap did no better than predicting no change. There were too few cases to judge dielectric constant κ. No formation energy or thermal conductivity was compared.", "properties": {"density": {"bar": "met", "least_change_taken_as_resolved": "10%"}, "Young's modulus": {"bar": "missed, with an error in a change of 20%, against a bar of 13% and 44% for predicting no change", "least_change_taken_as_resolved": "22%"}, "refractive index": {"bar": "missed, with an error in a change of 11%, against a bar of 3.5% and 22% for predicting no change", "least_change_taken_as_resolved": "13%"}, "mean bond length": {"bar": "missed, with an error in a change of 2.7% among films, against a bar of 2% and 22% for predicting no change", "least_change_taken_as_resolved": "4%"}, "mean coordination number": {"bar": "missed, with an error in a change of 13% (15% among films), against a bar of 10% and 69% for predicting no change", "least_change_taken_as_resolved": "17%"}}, "failed": {"Tauc gap, between like materials": "an error in a change of 29%, against a bar of 9% and 24% for predicting no change"}}, "atoms_in_the_cell": {"Ge": 48, "Se": 40, "Si": 12}, "density_g_per_cm3": 4.551, "youngs_modulus_gpa": 42.026, "mean_coordination": 3.22, "mean_bond_length_angstrom": 2.455, "formation_energy_ev_per_atom": -0.075, "bulk_modulus_gpa": 29.272, "shear_modulus_gpa": 16.667, "failures": [], "structure_from_the_learned_potential": {"cubic_cell_side_angstrom": 13.688, "positions_angstrom": {"Ge": [[1.18, 2.908, 8.281], [11.967, 12.768, 6.694], [0.113, 4.737, 2.792], [9.486, 10.117, 0.485], [9.749, 4.059, 3.988], [3.554, 7.987, 12.073], [7.886, 0.228, 12.86], [3.063, 10.35, 12.631], [11.698, 5.76, 3.674], [12.359, 7.816, 1.227], [6.047, 0.947, 2.225], [1.952, 5.367, 8.089], [3.392, 10.9, 1.405], [6.086, 7.879, 11.971], [2.369, 0.729, 9.162], [3.693, 1.708, 1.953], [9.935, 7.66, 11.466], [5.547, 13.425, 11.912], [12.598, 9.943, 8.594], [2.046, 4.488, 4.333], [9.194, 11.879, 2.309], [11.426, 9.08, 13.006], [9.162, 5.29, 12.474], [4.839, 0.129, 9.511], [7.838, 8.734, 10.454], [10.858, 2.103, 2.843], [10.595, 13.501, 3.739], [0.498, 6.187, 0.845], [0.754, 1.038, 4.041], [13.254, 2.434, 2.419], [4.667, 5.408, 1.38], [6.745, 6.883, 1.704], [1.238, 11.352, 11.227], [3.342, 8.482, 4.718], [7.14, 8.894, 0.331], [1.953, 6.487, 5.728], [1.669, 2.531, 5.842], [3.604, 0.751, 13.155], [1.486, 10.548, 8.795], [7.201, 11.191, 9.824], [7.581, 8.028, 8.094], [2.891, 6.891, 0.546], [10.306, 7.581, 2.585], [2.207, 6.673, 10.319], [11.736, 7.758, 9.675], [7.098, 12.661, 1.228], [6.992, 3.757, 3.877], [4.24, 3.861, 3.27]], "Se": [[1.614, 10.195, 5.377], [2.632, 13.605, 3.146], [2.593, 8.668, 2.209], [12.533, 2.32, 8.54], [6.357, 7.607, 3.972], [6.649, 4.523, 6.382], [9.007, 11.621, 12.203], [0.041, 7.67, 11.242], [5.185, 11.179, 4.923], [10.703, 11.438, 9.108], [8.725, 10.292, 4.024], [10.164, 3.18, 6.221], [1.382, 12.792, 7.74], [9.705, 13.309, 5.905], [0.23, 2.014, 0.173], [11.682, 10.072, 6.278], [11.859, 4.238, 11.821], [12.608, 12.359, 0.63], [3.927, 1.643, 6.071], [5.32, 11.034, 11.923], [12.67, 9.743, 2.745], [12.941, 12.806, 4.208], [4.255, 4.645, 8.706], [6.517, 1.532, 8.522], [1.848, 4.533, 11.462], [7.109, 2.754, 0.814], [13.197, 7.03, 5.473], [8.949, 5.754, 1.369], [4.448, 2.67, 11.849], [9.238, 4.081, 9.487], [1.602, 0.133, 11.441], [6.614, 5.437, 11.825], [10.208, 1.73, 0.589], [11.459, 0.682, 11.249], [4.775, 11.384, 8.642], [5.252, 8.112, 7.32], [8.035, 10.316, 7.274], [12.408, 5.855, 8.351], [9.218, 6.848, 6.74], [7.162, 1.372, 4.273]], "Si": [[5.78, 10.299, 6.906], [12.082, 0.731, 13.446], [11.571, 4.139, 9.522], [5.155, 2.994, 7.424], [5.532, 3.997, 13.357], [8.863, 4.643, 7.258], [0.013, 5.525, 12.29], [13.35, 9.253, 4.856], [5.848, 10.583, 1.412], [12.74, 11.07, 12.402], [6.551, 9.886, 3.538], [11.064, 12.139, 11.231]]}}, "structure_relaxed_by_dft": {"cubic_cell_side_angstrom": 13.658, "positions_angstrom": {"Ge": [[1.224, 2.909, 8.257], [11.914, 12.767, 6.696], [0.088, 4.735, 2.801], [9.493, 9.847, 0.689], [9.687, 4.096, 3.923], [3.524, 7.998, 12.035], [7.931, 0.211, 12.816], [3.157, 10.364, 12.689], [11.597, 5.82, 3.616], [12.414, 7.735, 1.188], [6.052, 0.885, 2.223], [1.838, 5.391, 8.059], [3.455, 10.901, 1.484], [6.074, 7.821, 11.965], [2.333, 0.729, 9.165], [3.682, 1.604, 1.937], [9.935, 7.658, 11.458], [5.561, 13.459, 11.874], [12.577, 9.935, 8.592], [2.006, 4.428, 4.298], [9.23, 11.788, 2.326], [11.431, 9.075, 13.014], [9.161, 5.306, 12.427], [4.793, 0.13, 9.482], [7.831, 8.687, 10.472], [10.761, 2.123, 2.795], [10.539, 13.503, 3.721], [0.572, 6.082, 0.796], [0.743, 1.013, 3.98], [13.166, 2.434, 2.411], [4.628, 5.349, 1.347], [6.677, 6.836, 1.739], [1.309, 11.334, 11.289], [3.318, 8.406, 4.715], [7.126, 8.824, 0.366], [1.93, 6.445, 5.678], [1.588, 2.464, 5.811], [3.631, 0.798, 13.081], [1.525, 10.488, 8.864], [7.17, 11.141, 9.962], [7.552, 8.004, 8.1], [2.912, 6.915, 0.556], [10.248, 7.655, 2.451], [2.17, 7.212, 9.971], [11.728, 7.767, 9.658], [7.163, 12.61, 1.245], [6.986, 3.762, 3.816], [4.196, 3.773, 3.241]], "Se": [[1.598, 10.125, 5.376], [2.527, 13.43, 2.997], [2.588, 8.678, 2.22], [12.554, 2.293, 8.612], [6.357, 7.549, 4.023], [6.716, 4.449, 6.34], [9.01, 11.507, 12.263], [0.033, 7.775, 11.278], [5.15, 11.131, 4.964], [10.616, 11.366, 9.103], [8.718, 10.298, 4.133], [10.378, 3.292, 6.126], [1.333, 12.725, 7.827], [9.661, 13.319, 5.889], [0.172, 2.086, 0.156], [11.659, 10.062, 6.275], [11.848, 4.35, 11.849], [12.575, 12.365, 0.63], [3.895, 1.594, 5.977], [5.424, 11.068, 12.018], [12.653, 9.684, 2.704], [12.862, 12.781, 4.25], [4.194, 4.575, 8.594], [6.476, 1.468, 8.437], [1.944, 4.803, 11.172], [7.069, 2.706, 0.744], [13.109, 6.98, 5.462], [8.937, 5.751, 1.329], [4.35, 2.744, 11.762], [9.242, 3.973, 9.443], [1.544, 0.174, 11.461], [6.598, 5.391, 11.708], [10.142, 1.768, 0.524], [11.374, 0.649, 11.194], [4.672, 11.337, 8.717], [5.184, 8.078, 7.416], [7.965, 10.286, 7.311], [12.409, 5.852, 8.369], [9.204, 6.828, 6.757], [7.175, 1.366, 4.252]], "Si": [[5.719, 10.27, 6.967], [12.026, 0.75, 13.379], [11.579, 4.126, 9.542], [5.118, 2.944, 7.338], [5.512, 3.988, 13.265], [8.935, 4.589, 7.218], [0.119, 5.567, 12.156], [13.306, 9.186, 4.844], [5.886, 10.544, 1.459], [12.745, 11.056, 12.392], [6.571, 9.844, 3.6], [11.017, 12.065, 11.225]]}}, "run_times": ["melt and quench on a learned NEP in LAMMPS, and an anneal on PET-MAD-S 1.6, 6 runs (100 atoms): 1,305 to 1,998 s each on 4 vCPUs (AMD EPYC).", "r²SCAN+rVV10 relaxation in VASP, 6 runs (100 atoms): 368 to 633 s each on 16 vCPUs (Intel Xeon).", "r²SCAN response to a field in VASP, 4 runs (100 atoms): 1,349 to 2,569 s each on 16 vCPUs (AMD EPYC, Intel Xeon).", "r²SCAN+rVV10 force constants in VASP, 4 runs (100 atoms): 333 to 615 s each on 16 vCPUs (AMD EPYC, Intel Xeon).", "r²SCAN+rVV10 elastic constants in VASP, 6 runs (100 atoms): 548 to 1,090 s each on 16 vCPUs (AMD EPYC, Intel Xeon).", "HSE06 levels in VASP, 4 runs (100 atoms): 112 to 177 s each on 16 vCPUs (AMD EPYC, Intel Xeon).", "r²SCAN optical spectrum in VASP, 4 runs (100 atoms): 319 to 616 s each on 16 vCPUs (AMD EPYC, Intel Xeon)."]}